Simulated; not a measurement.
{"formula": "B2S3", "space_group": "R-3c", "property": "spin–orbit splittings at the band edges", "method": {"name": "r²SCAN with spin–orbit coupling", "program": "dft", "known_error": "In our tests on 11 semiconductors with no atom heavier than tellurium, r²SCAN's split-off energies were typically 5% under the measured ones (in Carrier and Wei, arXiv:cond-mat/0403409), while its gaps are usually too narrow, and its spin splittings have had only one test against measurement (Sakano et al., arXiv:1205.3005)."}, "notes": ["The bands, and so the gap, were made self-consistent with spin–orbit coupling, with no atom moved.", "The crystal has an inversion, which with time reversal keeps every level twofold, so no band's spins are split.", "Coordinates of k are in the reciprocal axes of the conventional cell.", "The remaining notes are on the crystal's structure and ground state.", "The gap in r²SCAN+rVV10 is typically 20 to 30% too narrow, by our tests."], "values": {"r²SCAN_gap_without_the_coupling_eV": 1.52, "r²SCAN_gap_with_the_coupling_eV": 1.5, "valence_top_at": "near k = (0, 0, 0.5)", "conduction_bottom_at": "Γ", "valence_spin_splitting_meV": 0, "valence_spin_splitting_coefficient_α_eV_Å": 0, "conduction_spin_splitting_meV": 0, "conduction_spin_splitting_coefficient_α_eV_Å": 0}, "measured": ["Measured on B2S3 (phase not stated): band gap 3.7 eV."], "structure": {"cell": {"a": 5.438, "c": 20.955}, "sites": [["B", "12c", 0, 0, 0.0838], ["S", "18e", 0.3309, 0, 0.25]], "relaxed_in": "r²SCAN+rVV10", "starting_structure": "a calculated one from the Open Quantum Materials Database"}, "ground_state": {"method": "r²SCAN+rVV10", "program": "dft", "energy_above_hull_meV_per_atom": 79, "magnetic_order": "none"}, "notes_on_the_results": {"notes": ["Without the coupling, neither edge is a threefold level that lies clear of the other bands, so no split-off energy is given.", "The remaining notes are on the crystal's structure and ground state.", "The crystal lies 79 meV per atom above another structure of this formula, a measured one (COD 1510827) in space group P2_1/c."]}, "run_times": {"this_property": ["r²SCAN single point, 2 runs (10 atoms): 9 s (108 k-points) and 13 s (245 k-points) on 4 vCPUs (Intel Xeon).", "r²SCAN single point with band energies, 4 runs (10 atoms, 108 k-points): from 9 s (bands at 50 k-points) to 11 s (bands at 7 k-points) on 4 vCPUs (Intel Xeon), summing to 40 s.", "r²SCAN+SOC single point with band energies (10 atoms, 108 k-points, with a search for the band edges over many further k-points): 5 s on 16 vCPUs (Intel Xeon).", "Together these used 5.5 vCPU-minutes."]}}